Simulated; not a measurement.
{"material": "LaRhIn", "space_group": "P-62m (189)", "method": "Plane-wave PAW DFT in our DFT code, on a perfect, fully ordered crystal, which may really be disordered, or stable only at another pressure or temperature. The main method, r²SCAN, relaxed it at 0 K within its space group, and searched its primitive cell for a lower electronic or magnetic state. Its Fermi surface is in r²SCAN, PBEsol, LAK (the meta-GGA of Lebeda, Aschebrock and Kümmel), HSE06 and r²SCAN with spin–orbit coupling, all from that structure and any moments, with no further search. Spin–orbit coupling is left out unless it's named. The interpolated bands were cut into sheets at a row of energies, for a thermal mean at 295 K, and Chambers's formula was summed over the electrons' semiclassical orbits on them, without magnetic breakdown. Except in any section on phonons, the scattering isn't calculated. Every state is assumed to have either the same mean free path λ or the same relaxation time, whose size then cancels from the weak-field Hall coefficient. In r²SCAN, PBEsol, LAK, HSE06 and r²SCAN with spin–orbit coupling the sheets are the program's coarser ones, since the run with the usual ones failed. The Hall tensors for assumed scattering in r²SCAN, PBEsol, LAK, HSE06 and r²SCAN with spin–orbit coupling, at 295 K, and any bands' parts of them, come instead from further runs, in which our own code summed the weak-field limit of Chambers's formula over the sheets' triangles, with no orbits. Those sheets were cut at the usual accuracy, though in LAK, HSE06 and r²SCAN with spin–orbit coupling without the program's optional refinement.", "definitions": "The Hall tensor R is that of E = (R B) × J, and is negative for electrons. Its mean is a third of its trace. The Hall density is 1/|eR|, from that mean, and counts the carriers only for a single round pocket. ρλ is the resistivity times an equal path, and its mean is that of the mean conductivity. The Hall mobility is the size of the mean R over the mean resistivity, so in an anisotropic metal it mixes directions. It's left out where the anisotropy is extreme, or puts it above the mobility for every choice of axes. The ballistic conductance is per area of the named plane. x lies along a, y in the plane of a and b, and z at right angles to both.", "tests": "Our tests, as shares of a Hall tensor's largest component (or of 0.5e-10 m³/C, if that is more), for assumed scattering: in the main method, finer meshes and sheets moved about 4,000 metals' tensors at 0 K by a median 0.3%, about one in 100 by over 10%, and the worst by 56%. Our own sum over the triangles stands in for the orbits where the usual sheets failed, where ρλ differs over tenfold between directions, or where the tensors at 0 and 295 K lie very far apart. In PBEsol, VASP with BoltzTraP2 repeated 131 cells of up to 8 atoms within a median 2.5% for equal paths and 5% for equal times, though a tenth were over about 20% off, and the worst 73%. The finer settings moved the mean transverse magnetoresistance at 100 T nm by a median 0.3% of itself and up to 20%, where it's over 0.001%. HSE06's k-mesh is twice as coarse as the others', and neither it nor the phonons' meshes were tested.", "lab_check": "Our Hall coefficients missed their lab check, which was fixed beforehand for equal paths. In 15 nonmagnetic compounds at room temperature, two of them silicides and none an aluminide, the main method's differed from the measured ones by a median 59%, with one sign wrong, and 5 of 14 elements' signs were wrong too. For equal times the compounds' differed by 57%, with no sign wrong. With the phonons' own scattering they differed by 39%, with no sign wrong, in the 14 that gave a value. Most of the measurements are of films or were read off figures, and three doubtful ones were left out. Other studies of three of our worst misses, which we looked for only afterwards, differ from those used by up to tenfold and lie nearer to ours, so these figures may overstate our errors up to twofold.", "series": ["Crystals in P-62m with 3 In, 3 La and 1+2 X in the primitive cell: Hall coefficients"], "doubts": ["Some of these results are doubtful; see the notes after them."], "with_the_phonons'_scattering": "Its phonons weren't calculated, so its stability is unchecked too.", "Hall_coefficient_at_295_K_for_assumed_scattering_1e-10_m3_C": {"r²SCAN": {"equal_mean_free_paths": {"field along a": -1.29, "field along c": 1.48, "mean": -0.369}, "equal_relaxation_times": {"field along a": -2.53, "field along c": -3.62, "mean": -2.89}}, "PBEsol": {"equal_mean_free_paths": {"field along a": -1.53, "field along c": 1.85, "mean": -0.408}, "equal_relaxation_times": {"field along a": -2.71, "field along c": -3.31, "mean": -2.91}}, "LAK": {"equal_mean_free_paths": {"field along a": -1.18, "field along c": 1.53, "mean": -0.278}, "equal_relaxation_times": {"field along a": -2.56, "field along c": -4.59, "mean": -3.24}}, "HSE06": {"equal_mean_free_paths": {"field along a": -1.56, "field along c": 0.088, "mean": -1.01}, "equal_relaxation_times": {"field along a": -2.97, "field along c": -6.68, "mean": -4.21}}, "r²SCAN with spin–orbit coupling": {"equal_mean_free_paths": {"field along a": -1.43, "field along c": 2.19, "mean": -0.22}, "equal_relaxation_times": {"field along a": -2.53, "field along c": -3.75, "mean": -2.94}}}, "its_mean_for_equal_paths": {"sign": "All 5 methods with a value have it negative, though they share that assumption.", "range_across_methods_1e-10_m3_C": 0.79, "as_percent_of_their_mean_size": 170.0}, "from_that_mean": {"r²SCAN": {"sign": "as of electrons", "Hall_density_1e22_per_cm3": 16.9, "Hall_density_per_atom": 3.93, "Hall_mobility_for_each_nm_of_path_cm2_V_s": 0.21}, "PBEsol": {"sign": "as of electrons", "Hall_density_1e22_per_cm3": 15.3, "Hall_density_per_atom": 3.55, "Hall_mobility_for_each_nm_of_path_cm2_V_s": 0.239}, "LAK": {"sign": "as of electrons", "Hall_density_1e22_per_cm3": 22.4, "Hall_density_per_atom": 5.22, "Hall_mobility_for_each_nm_of_path_cm2_V_s": 0.154}, "HSE06": {"sign": "as of electrons", "Hall_density_1e22_per_cm3": 6.18, "Hall_density_per_atom": 1.44, "Hall_mobility_for_each_nm_of_path_cm2_V_s": 0.564}, "r²SCAN with spin–orbit coupling": {"sign": "as of electrons", "Hall_density_1e22_per_cm3": 28.4, "Hall_density_per_atom": 6.61, "Hall_mobility_for_each_nm_of_path_cm2_V_s": 0.121}}, "by_band_in_r²SCAN_for_equal_paths": {"about": "The bands near the Fermi level, upwards in energy, but for those with next to no part. Two that a screw axis sticks together on a face of the zone count as one.", "bands": [{"percent_of_the_conductivity": 0.1, "part_of_the_mean_Hall_coefficient_1e-10_m3_C": 0.069}, {"percent_of_the_conductivity": 23.5, "part_of_the_mean_Hall_coefficient_1e-10_m3_C": 0.743}, {"percent_of_the_conductivity": 42.0, "part_of_the_mean_Hall_coefficient_1e-10_m3_C": 0.848}, {"percent_of_the_conductivity": 24.7, "part_of_the_mean_Hall_coefficient_1e-10_m3_C": -0.334}, {"percent_of_the_conductivity": 9.8, "part_of_the_mean_Hall_coefficient_1e-10_m3_C": -1.7}]}, "magnetoresistance": {"about": "The rise of the resistivity in a field, in % and to no finer than 0.001, for equal paths. It depends only on the field times the path. A mean is over fields and currents along x, y and z. These values have no lab check.", "transverse_mean": {"r²SCAN": {"100 T nm": 3.1, "1000 T nm": 67.0}, "PBEsol": {"100 T nm": 3.0, "1000 T nm": 64.0}, "LAK": {"100 T nm": 3.1, "1000 T nm": 67.0}, "HSE06": {"100 T nm": 2.8, "1000 T nm": 65.0}, "r²SCAN with spin–orbit coupling": {"100 T nm": 2.9, "1000 T nm": 65.0}}, "longitudinal_mean": {"r²SCAN": {"100 T nm": 1.8, "1000 T nm": 32.0}, "PBEsol": {"100 T nm": 1.8, "1000 T nm": 31.0}, "LAK": {"100 T nm": 1.8, "1000 T nm": 31.0}, "HSE06": {"100 T nm": 1.5, "1000 T nm": 29.0}, "r²SCAN with spin–orbit coupling": {"100 T nm": 1.7, "1000 T nm": 31.0}}, "in_r²SCAN_at_100_T_nm": {"field along x": {"current along x": 2.5, "current along y": 5.5, "current along z": 2.2}, "field along y": {"current along x": 5.5, "current along y": 2.5, "current along z": 2.2}, "field along z": {"current along x": 1.6, "current along y": 1.6, "current along z": 0.48}}}, "Fermi_surface": {"r²SCAN": {"rho_lambda_1e-16_ohm_m2": {"along a": 22.5, "along c": 12.3, "mean": 17.6}, "mean_speed_1e5_m_s": 3.73, "ballistic_conductance_1e15_S_m2": {"(0001)": 0.506, "(10-10)": 0.348, "(11-20)": 0.353, "(10-11)": 0.495}}, "PBEsol": {"rho_lambda_1e-16_ohm_m2": {"along a": 21.8, "along c": 11.9, "mean": 17.1}, "mean_speed_1e5_m_s": 3.53, "ballistic_conductance_1e15_S_m2": {"(0001)": 0.522, "(10-10)": 0.36, "(11-20)": 0.363, "(10-11)": 0.51}}, "LAK": {"rho_lambda_1e-16_ohm_m2": {"along a": 23.4, "along c": 12.4, "mean": 18.1}, "mean_speed_1e5_m_s": 3.77, "ballistic_conductance_1e15_S_m2": {"(0001)": 0.495, "(10-10)": 0.335, "(11-20)": 0.34, "(10-11)": 0.485}}, "HSE06": {"rho_lambda_1e-16_ohm_m2": {"along a": 23.6, "along c": 12.1, "mean": 17.9}, "mean_speed_1e5_m_s": 4.52, "ballistic_conductance_1e15_S_m2": {"(0001)": 0.506, "(10-10)": 0.334, "(11-20)": 0.337, "(10-11)": 0.493}}, "r²SCAN with spin–orbit coupling": {"rho_lambda_1e-16_ohm_m2": {"along a": 23.7, "along c": 12.2, "mean": 18.1}, "mean_speed_1e5_m_s": 3.65, "ballistic_conductance_1e15_S_m2": {"(0001)": 0.502, "(10-10)": 0.333, "(11-20)": 0.338, "(10-11)": 0.488}}}, "at_0_K": {"Hall_coefficient_1e-10_m3_C": {"r²SCAN": {"equal_mean_free_paths": {"field along a": -0.759, "field along c": 0.78, "mean": -0.246}, "equal_relaxation_times": {"field along a": -2.71, "field along c": -3.79, "mean": -3.07}}}, "largest_change_of_a_component_with_finer_meshes_and_sheets_in_r²SCAN": {"equal_mean_free_paths": {"1e-10_m3_C": 0.016, "percent_of_the_largest_component": 2.0}, "equal_relaxation_times": {"1e-10_m3_C": 0.01, "percent_of_the_largest_component": 0.3}}}, "copper_calculated_likewise": {"Hall_coefficient_at_295_K_1e-10_m3_C": {"with_the_phonons'_scattering": {"r²SCAN": -0.399, "PBEsol": -0.389, "RPBE": -0.477}, "equal_mean_free_paths": {"r²SCAN": -0.357, "PBEsol": -0.358, "LAK": -0.35, "HSE06": -0.375}, "equal_relaxation_times": {"r²SCAN": -0.452, "PBEsol": -0.453, "LAK": -0.444, "HSE06": -0.472}}, "transverse_magnetoresistance_at_100_T_nm_percent": {"r²SCAN": 0.027, "PBEsol": 0.027, "LAK": 0.027, "HSE06": 0.028}}, "structure_in_r²SCAN": {"conventional_cell": {"lengths_A": [7.6395, 7.6395, 4.1418], "angles_deg": [90.0, 90.0, 120.0]}, "primitive_vectors_A": [[7.6395, 0.0, 0.0], [-3.8197, 6.616, 0.0], [0.0, 0.0, 4.1418]], "fractional_sites": [["La", 0.4143, 0.0, 0.0], ["La", 0.0, 0.4143, 0.0], ["La", 0.5857, 0.5857, 0.0], ["Rh", 0.0, 0.0, 0.0], ["Rh", 0.3333, 0.6667, 0.5], ["Rh", 0.6667, 0.3333, 0.5], ["In", 0.7559, 0.0, 0.5], ["In", 0.0, 0.7559, 0.5], ["In", 0.2441, 0.2441, 0.5]]}, "notes_on_the_results": {"doubts": ["In HSE06 the program warned of a possible lower state, with a gap or unpaired spins, though true metals can get that warning too. None was searched for.", "For a field along at least one axis, the Hall coefficient's sign depends on the scattering.", "In r²SCAN its bands' parts of the mean Hall coefficient for equal paths nearly cancel, so unequal scattering could change even its sign."]}, "run_times": ["r²SCAN relaxation of the crystal, with a search for lower electronic states, in our DFT code (9 atoms): 225 s on 32 vCPUs (Intel Xeon).", "r²SCAN Fermi sheets at 295 K, with their orbits in a magnetic field, in our DFT code, in which at least one calculation stopped for want of memory: 88 s on 16 vCPUs (AMD EPYC).", "r²SCAN Fermi sheets at 295 K, with their orbits in a magnetic field, in our DFT code (9 atoms): 134 s on 16 vCPUs (AMD EPYC 9755).", "r²SCAN Fermi sheets at 0 K, with their orbits in a magnetic field, in our DFT code, 2 runs (9 atoms): 59 to 79 s each on 16 vCPUs (Intel Xeon).", "PBEsol Fermi sheets at 295 K, with their orbits in a magnetic field, in our DFT code, in which at least one calculation stopped for want of memory: 103 s on 16 vCPUs (Intel Xeon).", "PBEsol Fermi sheets at 295 K, with their orbits in a magnetic field, in our DFT code (9 atoms): 71 s on 16 vCPUs (AMD EPYC 9755).", "LAK Fermi sheets at 295 K, with their orbits in a magnetic field, in our DFT code, in which at least one calculation stopped for want of memory: 68 s on 16 vCPUs (AMD EPYC 9R45).", "LAK Fermi sheets at 295 K, with their orbits in a magnetic field, in our DFT code (9 atoms): 31 s on 16 vCPUs (AMD EPYC 9R45).", "HSE06 Fermi sheets at 295 K, with their orbits in a magnetic field, in our DFT code, in which at least one calculation stopped for want of memory: 216 s on 16 vCPUs (Intel Xeon).", "HSE06 Fermi sheets at 295 K, with their orbits in a magnetic field, in our DFT code (9 atoms): 50 s on 16 vCPUs (AMD EPYC).", "r²SCAN with spin–orbit coupling Fermi sheets at 295 K, with their orbits in a magnetic field, in our DFT code, in which at least one calculation stopped for want of memory: 252 s on 16 vCPUs (Intel Xeon).", "r²SCAN with spin–orbit coupling Fermi sheets at 295 K, with their orbits in a magnetic field, in our DFT code (9 atoms): 199 s on 16 vCPUs (Intel Xeon).", "r²SCAN Fermi sheets at 295 K, for the sum over their triangles, in our DFT code (9 atoms): 222 s on 16 vCPUs (AMD EPYC).", "PBEsol Fermi sheets at 295 K, for the sum over their triangles, in our DFT code, 2 runs (9 atoms): 27 to 460 s each on 16 vCPUs (AMD EPYC, Intel Xeon).", "LAK Fermi sheets at 295 K, for the sum over their triangles, in our DFT code (9 atoms): 571 s on 16 vCPUs (Intel Xeon).", "HSE06 Fermi sheets at 295 K, for the sum over their triangles, in our DFT code (9 atoms): 108 s on 16 vCPUs (Intel Xeon).", "r²SCAN with spin–orbit coupling Fermi sheets at 295 K, for the sum over their triangles, in our DFT code, in which at least one calculation stopped for want of memory: 153 s on 16 vCPUs (AMD EPYC).", "r²SCAN with spin–orbit coupling Fermi sheets at 295 K, for the sum over their triangles, in our DFT code (9 atoms): 81 s on 32 vCPUs (AMD EPYC)."]}